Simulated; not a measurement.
{"formula": "RbCeSn2Cl8", "space_group": "C2/m", "property": "magnetic ground state among collinear orders", "method": {"name": "r²SCAN+U (U = 1 eV on Ce)", "program": "dft", "known_error": "On oxides and halides of Ce and uranium we have tested it on only two measured magnets, which are too few to give its error."}, "notes": ["The moments are spins alone, and a site's is that within a sphere whose radius is about 0.4 of its atom's shortest bond.", "The values with spin–orbit coupling rest on a further run, with no atom moved and the spins started along c. All the others leave it out. A small change in Ce's spin doesn't show that the coupling matters little.", "The electrons with a U may settle in several states, and this is the lowest that a search found in this cell. The moment on Ce is the spin alone, without the orbital moment, which opposes the spin and is usually larger.", "In our tests on UO₂, CeO₂ and CeF₃, the gap in r²SCAN+U was about 1 to 3 eV too narrow (against the measured gaps in Chen and Kaltsoyannis, J. Phys. Chem. C 126, 11426, 2022; Lukens et al., Chemical Science, 2023; and Itoh et al., Journal of Luminescence, 2009)."], "caution": "Some of these results are doubtful; see the notes after them.", "structure": {"cell": {"a": 9.497, "b": 9.334, "c": 9.435, "beta": 94.64}, "sites": [["Rb", "2a", 0, 0, 0], ["Ce", "2c", 0, 0, 0.5], ["Sn", "4i", 0.5011, 0, 0.7499], ["Cl", "4i", 0.2977, 0, 0.5404], ["Cl", "4i", 0.3229, 0, 0.9312], ["Cl", "8j", 0.0258, 0.1981, 0.2858]], "relaxed_in": "r²SCAN+U (U = 1 eV on Ce)", "starting_structure": "a calculated one from the Alexandria database"}, "values": {"magnetic_order": "ferromagnetic", "kind_of_order_is_decided_in_this_method": false, "net_moment_μB_per_formula_unit": 1.0, "magnetisation_T": 0.028, "site_moments_μB": {"Ce": 0.99}, "with_spin_orbit": {"sizes_of_spin_moments_μB": {"Ce": 0.98}, "net_spin_moment_μB_per_formula_unit": 0.99}, "without_it_on_the_same_k_points": {"sizes_of_spin_moments_μB": {"Ce": 0.99}, "net_spin_moment_μB_per_formula_unit": 1.0}}, "ground_state": {"method": "r²SCAN+U", "program": "dft", "energy_above_hull_meV_per_atom": 63}, "notes_on_the_results": {"notes": ["The lowest orders that were compared lie within 1 meV per magnetic atom of each other, so in this method the crystal would order only below about 10 K, if at all, unless other pairs of spins couple more strongly.", "The magnetic order is undecided, since the lowest states are too close to rank with confidence. One of them has opposed spins and no net moment, and the values are for another.", "This is the lowest state found from seven collinear starts. With the full k-points, and relaxed only where that promised a gain, the best other state, in which the share of Ce–Ce pairs that are opposed is half at 6.66 Å and none at 9.43 Å, lies within 0.1 meV per Ce of it."]}}